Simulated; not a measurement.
{"formula": "Hf3ZrAl8", "space_group": "P3m1", "property": "orbital make-up of the electronic states", "method": {"name": "r²SCAN, with Löwdin's projections of the states", "program": "our DFT code", "known_error": "In our tests on 61 crystals, our DFT code and VASP agreed within 0.05 eV on a centre and 1 point on a share nine times in ten, but another choice of orbitals often changes a share by 10 to 60% of itself, and typically moves a centre by 0.1 eV, or by 0.3 for an early metal's d and 0.7 for a metal's p."}, "notes": ["Our DFT code projects the states on free atoms' orbitals, made orthogonal by Löwdin's method, and our own script averages over energy, so counts and shares are approximate.", "A shell's centre is the mean energy of the middle 80% of its filled states, over all its element's atoms, and its marks are the means around their 10% and 90% points. Its count includes its share of the bonds, so a formally empty shell has one too.", "Energies are from the Fermi level, and states are counted down to −17 eV. A shell may have gaps between its marks, so its centre is a mean and needn't be a level. Weight in a distant band can pull a mark far out, and the centre too.", "Densities of states are of both spins, and are converged to about 5%, except beside narrow peaks and in dips. Those at the Fermi level are averaged over about 0.1 eV, so beside a steep edge they take in its tail.", "The rest of the states lies in shells that aren't named, such as most elements' outer s, or in no orbital, as between the atoms. Most metals' empty p shells aren't projected on, so their neighbours' counts and shares take in part of that weight.", "These states are calculated without spin–orbit coupling, which would split Hf 5d."], "values": {"filled_shells": {"Hf 5d": {"electrons_per_atom": 3.2, "centre_eV": -1.94, "lower_mark_eV": -5.4, "upper_mark_eV": -0.4}, "Zr 4d": {"electrons_per_atom": 3.2, "centre_eV": -1.81, "lower_mark_eV": -5.1, "upper_mark_eV": -0.3}, "Al 3p": {"electrons_per_atom": 2.3, "centre_eV": -3.94, "lower_mark_eV": -8.1, "upper_mark_eV": -1.2}}, "states_at_the_fermi_level_per_eV_per_atom": 0.27, "mean_states_per_eV_per_atom_in_ranges_from_the_fermi_level": {"−1.5 to 0 eV": 0.53, "−0.3 to 0 eV": 0.36, "0 to 0.3 eV": 0.22, "0 to 1.5 eV": 0.48}, "shares_at_the_fermi_level_percent": {"Hf 5d": 58, "Zr 4d": 22, "Al 3p": 12, "the rest": 8}, "states_at_the_fermi_level_per_eV_per_atom_of_its_element": {"Hf 5d": 0.63, "Zr 4d": 0.71, "Al 3p": 0.047}}, "structure": {"cell": {"a": 5.245, "c": 8.668}, "sites": [["Hf", "1a", 0, 0, 0], ["Hf", "1a", 0, 0, 0.3707], ["Hf", "1b", "1/3", "2/3", 0.4982], ["Zr", "1b", "1/3", "2/3", 0.8709], ["Al", "1c", "2/3", "1/3", 0.4348], ["Al", "1c", "2/3", "1/3", 0.9354], ["Al", "3d", 0.4958, 0.5042, 0.1856], ["Al", "3d", 0.8375, 0.1625, 0.6842]], "relaxed_in": "r²SCAN", "starting_structure": "a calculated one from the Alexandria database"}, "ground_state": {"method": "r²SCAN", "program": "our DFT code", "energy_above_hull_meV_per_atom": 1, "magnetic_order": "none"}, "repeats": [{"of": "the analysis of the shells", "report": ["Our own script projected VASP's r²SCAN states of our DFT code's structure on free atoms' orbitals, made orthogonal by Löwdin's method, so counts and shares are approximate.", "Filled states per atom, of the shells that this analysis covers, with their centre, and in brackets their mean energies around the 10% and the 90% mark: Hf 5d, 3.2 electrons at −1.95 eV (−5.44 to −0.38); Zr 4d, 3.3 electrons at −1.82 eV (−5.08 to −0.34); Al 3p, 2.3 electrons at −3.95 eV (−8.09 to −1.25).", "Energies are from the Fermi level, and states are counted down to −17 eV. A shell may have gaps between its marks, and a little weight in a distant band can pull either one far out."]}, {"of": "the analysis of the Fermi level", "report": ["Our own script projected VASP's r²SCAN states of our DFT code's structure on free atoms' orbitals, made orthogonal by Löwdin's method, so counts and shares are approximate.", "States at the Fermi level, per eV and per atom of each element: Hf 5d 0.609, Zr 4d 0.683 and Al 3p 0.046. So the states there are 59% Hf 5d, 22% Zr 4d, 12% Al 3p and 8% in other orbitals.", "All the states, of both spins, per eV and atom: 0.260 at the Fermi level. Below it they average 0.354 over 0.3 eV and 0.529 over 1.5 eV, and above it 0.223 and 0.477.", "Within 1.5 eV of the Fermi level, and averaged over about 0.1 eV, that density is highest (0.72) at −0.90 eV. It is lowest (0.21) at +0.15 eV."]}], "notes_on_the_results": {"notes": ["Within 1.5 eV of the Fermi level the density of states, per eV and atom and averaged over about 0.1 eV, is highest (0.72) at −0.90 eV. Within 1.5 eV of the Fermi level it is lowest (0.21) at +0.15 eV."]}, "run_times": {"this_property": ["Our DFT code, r²SCAN single point with density of states (12 atoms, 256 k-points, 1,800-point k-mesh for the density of states): 28 s on 16 vCPUs (AMD EPYC)."]}}